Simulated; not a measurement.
{"film": "amorphous Ga–Zn oxide (Ga:Zn = 5:1)", "defect": "one added H", "method": "Plane-wave PAW DFT in VASP 6.6.1, with the potentials In_d, Ga_d_GW, Zn, O and H, at 450 eV, in a periodic amorphous cell of about 72 metal atoms, made self-consistent at the one k-point (¼, ¼, ¼). Each run begins with a rough one in PBEsol, which in a charged cell gives a BRMIX warning, as it starts from neutral atoms. Every run is a single point at a structure that r²SCAN relaxed in our DFT code, in a cell that a learned potential had quenched. A defect's structure is a minimum from a search about one site. It needn't be the lowest there, nor its charge the stable one. The cell has one defect for about 100 O, and a uniform background cancels any charge. Its O are matched to the perfect film's by the least movement, which also names any vacant site, and a distance from the defect is from the nearest of that site and its H. The O K edge is the absorption of X-rays by one O's 1s electron, in the dipole approximation, as the mean of three polarisations. The cell is made self-consistent, without spin, with a whole 1s electron or half of one taken from that O and from the cell, in the meta-GGA r²SCAN or LAK. With that density held, the empty levels are found at four special k-points. A line's energy is its level, plus the cost in total energy of the whole hole in the same functional, plus one constant for each method, which puts crystalline ZnO's highest peak at 537.6 eV, the median of seven published spectra, which span 1.1 eV. Lines are Gaussians, 1 eV wide at half height, and there are no vibrations or excitations of a second electron. Everything is for 528 to 548 eV. The edge is where the cross-section first reaches 0.25 Mb, the mean energy is weighted by it, and a peak is a maximum that stands out by 3% of the highest. An initial-state shift is the depth of r²SCAN's 1s level with no hole, less the mean in the perfect cell. For that, the levels of the half of the atoms that lie furthest from the defect are aligned with the perfect cell's. The O is the hydroxyl's, or at a vacancy the one within 4 Å whose level the vacancy changes most, up or down. It's compared with the O at the same site of the perfect film. A film's spectrum would be the mean over all its O. The initial-state shifts aren't corrected for the charged defect's periodic images or background. In, Ga and Zn count as bonded to O within 2.65, 2.35 and 2.5 Å, and to H within 2.45, 2.2 and 2.25, and H to O within 1.3.", "film's_making": "The film is modelled by 8 cubic, periodic and stoichiometric cells of 174 atoms, with no surface and no hydrogen of their own. A learned potential cooled each from a melt, at 10 K/ps from 1,900 to 700 K, at no pressure. r²SCAN relaxed the cells to zero pressure, though a cube keeps a shear stress of about 1 GPa, and aged them: it put a vacancy (neutral, and +2) or a proton at each O, or a hydride beside each metal atom, relaxed, undid that and relaxed again, and kept any form that was over 0.04 eV lower with no O–O or metal–metal bond. A wider search can still find lower ones. A sputtered or ALD film isn't made so, and its structure may differ.", "known_errors": "At three sites in r²SCAN with a whole hole, a 3×3×3 mesh in place of the four k-points changed the cross-section by 1% on average, and moved the edge and peaks by at most 0.1 eV, though a faint peak can come or go. No larger cell was tried, and no second code has repeated a spectrum.", "lab_check": "Six measured peaks of crystalline β-Ga₂O₃, In₂O₃ and Mg(OH)₂ were compared with our nearest ones. On the scale that we had fixed beforehand, from the highest peaks of ZnO and MgO, r²SCAN's with a whole hole were 1.0 eV off on average, or 30% of the peaks' spacing, which misses our bar of 15%. That matched different peaks of MgO, so after seeing the spectra we set the scale here on ZnO alone. On it the miss is 0.5 eV (15%) with a whole hole in either functional, which is no fresh test. Half a hole does as well on the oxides, but gives no separate first peak in the hydroxide. The heights weren't checked, and we found no measured spectrum of a film like these or of a defect.", "series": "O K edges: added H atoms in amorphous Ga–Zn oxide (Ga:Zn = 5:1)", "cell": {"name": "cell 3, site 147", "atoms_with_no_defect": "Ga60 Zn12 O102", "side_Å": 12.83, "film's_density_g/cm³": 5.2}, "charge": "+1", "hydrogen_is": "a hydroxyl", "atoms_within_4_Å_of_the_defect_or_described_below,_by_their_numbers_in_this_cell,_xyz_in_Å": "H 174: 0.00 0.00 0.00; O 173: 0.82 -0.29 0.46; O 142: -1.72 0.21 -0.56; Ga 17: 2.19 0.69 -0.30; Zn 61: -1.66 -1.63 0.50; O 134: 1.82 -0.04 -2.05; Zn 64: 1.41 -2.25 0.99; Ga 15: -1.91 -0.46 -2.30; O 170: -1.93 -0.93 2.31; O 144: -0.34 -3.15 0.46; Ga 26: -3.03 1.32 0.17; O 111: 1.05 -1.47 2.79; O 76: -0.30 3.21 0.83; O 72: 2.19 2.41 -0.72; O 133: -1.98 -2.22 -1.70; Ga 7: -0.53 -0.52 3.35; Ga 19: 2.09 -1.89 -1.99; O 153: -0.79 0.46 -3.50; O 146: 0.06 1.22 3.42; O 79: 0.56 -2.56 -2.58; O 86: 2.80 1.23 2.14; Ga 50: -0.82 2.63 2.56; O 132: -2.50 2.07 2.02; O 145: -0.47 3.24 -1.99; O 108: 3.83 -0.14 -0.17; O 124: 2.44 -2.94 -0.48; Ga 41: 1.51 3.54 0.48", "O": "atom 173", "is": "a hydroxyl's O", "neighbours_(and_how_many_O_each_metal_has)": "Ga at 1.85 Å (4 O), Zn at 2.12 Å (4 O); H at 0.982 Å", "from_the_defect_Å": 0.98, "in_the_perfect_film": "Ga at 1.82 Å (4 O), Zn at 1.99 Å (5 O), Zn at 2.04 Å (6 O), Ga at 2.29 Å (5 O)", "moved_from_there_Å": 0.69, "initial-state_shift_in_r²SCAN_eV": 0.5, "of_which_the_change_from_the_perfect_film_eV": 0.95, "absorption_in_the_perfect_film": {"cross-section_in_Mb_at_every_0.5_eV_from_528_eV": {"r²SCAN, whole hole": "0.00 0.00 0.00 0.00 0.00 0.00 0.02 0.08 0.21 0.42 0.65 0.84 0.95 1.07 1.07 0.89 0.73 0.72 0.68 0.60 0.53 0.53 0.59 0.62 0.63 0.66 0.71 0.67 0.58 0.52 0.46 0.42 0.43 0.41 0.36 0.33 0.35 0.36 0.38 0.38 0.37", "r²SCAN, half a hole": "0.00 0.00 0.00 0.00 0.00 0.01 0.03 0.08 0.17 0.32 0.55 0.78 0.93 1.09 1.19 1.04 0.87 0.83 0.80 0.74 0.66 0.66 0.69 0.73 0.74 0.80 0.83 0.77 0.76 0.68 0.58 0.57 0.56 0.50 0.45 0.43 0.43 0.42 0.43 0.43 0.43", "LAK, whole hole": "0.00 0.00 0.00 0.00 0.00 0.01 0.04 0.13 0.28 0.47 0.65 0.77 0.90 1.06 1.04 0.84 0.70 0.70 0.64 0.55 0.50 0.51 0.57 0.60 0.61 0.63 0.67 0.64 0.56 0.51 0.46 0.42 0.42 0.40 0.34 0.33 0.35 0.37 0.37 0.36 0.35"}, "peaks_in_eV_(and_Mb)": {"r²SCAN, whole hole": "534.7 (1.10), 541.1 (0.72)", "r²SCAN, half a hole": "534.9 (1.19), 540.9 (0.83)", "LAK, whole hole": "534.7 (1.08), 541.1 (0.67)"}, "edge_eV": {"r²SCAN, whole hole": 532.12, "r²SCAN, half a hole": 532.3, "LAK, whole hole": 531.92}, "mean_energy_eV": {"r²SCAN, whole hole": 538.83, "r²SCAN, half a hole": 539.17, "LAK, whole hole": 538.78}}, "absorption_with_the_defect": {"cross-section_in_Mb_at_every_0.5_eV_from_528_eV": {"r²SCAN, whole hole": "0.00 0.00 0.00 0.00 0.00 0.00 0.00 0.00 0.00 0.02 0.06 0.15 0.34 0.63 0.90 0.99 0.97 1.05 1.19 1.31 1.26 0.98 0.82 0.85 0.86 0.85 0.82 0.73 0.56 0.41 0.32 0.31 0.30 0.28 0.28 0.30 0.33 0.34 0.35 0.35 0.35", "r²SCAN, half a hole": "0.00 0.00 0.00 0.00 0.00 0.00 0.00 0.00 0.00 0.02 0.06 0.14 0.25 0.40 0.60 0.72 0.76 0.87 0.92 0.95 1.08 1.11 0.96 0.87 1.00 1.21 1.41 1.36 1.01 0.64 0.49 0.45 0.40 0.37 0.37 0.38 0.41 0.42 0.42 0.41 0.39", "LAK, whole hole": "0.00 0.00 0.00 0.00 0.00 0.00 0.00 0.00 0.00 0.02 0.06 0.15 0.32 0.60 0.88 1.00 1.01 1.10 1.24 1.29 1.15 0.89 0.78 0.81 0.83 0.83 0.80 0.72 0.59 0.43 0.33 0.29 0.29 0.28 0.27 0.28 0.31 0.34 0.34 0.35 0.36"}, "peaks_in_eV_(and_Mb)": {"r²SCAN, whole hole": "537.7 (1.32), 539.9 (0.86)", "r²SCAN, half a hole": "538.3 (1.13), 541.1 (1.43)", "LAK, whole hole": "537.4 (1.29), 540.1 (0.83)"}, "edge_eV": {"r²SCAN, whole hole": 533.8, "r²SCAN, half a hole": 534.01, "LAK, whole hole": 533.83}, "mean_energy_eV": {"r²SCAN, whole hole": 539.33, "r²SCAN, half a hole": 540.15, "LAK, whole hole": 539.32}}, "change_from_the_perfect_film_eV": {"edge": {"r²SCAN, whole hole": 1.68, "r²SCAN, half a hole": 1.72, "LAK, whole hole": 1.91}, "mean energy": {"r²SCAN, whole hole": 0.5, "r²SCAN, half a hole": 0.98, "LAK, whole hole": 0.54}}, "run_times": ["r²SCAN ground state, with core levels and field gradients, in VASP, 2 runs (174 to 175 atoms): 509 to 633 s each on 16 vCPUs (Intel Xeon).", "r²SCAN single point with a core hole, and its absorption at that density, in VASP, 2 runs (174 to 175 atoms): 1,589 to 1,849 s each on 16 vCPUs (AMD EPYC, Intel Xeon).", "r²SCAN single point with half a core hole, and its absorption at that density, in VASP, 2 runs (174 to 175 atoms): 1,887 to 2,182 s each on 16 vCPUs (AMD EPYC, Intel Xeon).", "LAK single point with a core hole, and its absorption at that density, in VASP, 2 runs (174 to 175 atoms): 1,521 to 1,765 s each on 16 vCPUs (AMD EPYC, Intel Xeon).", "LAK ground state, with core levels and field gradients, in VASP, 2 runs (174 to 175 atoms): 800 to 812 s each on 16 vCPUs (AMD EPYC, Intel Xeon)."]}